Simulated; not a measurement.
{"formula": "MnScInTe3", "space_group": "P2_1/m", "property": "orbital make-up of the electronic states", "method": {"name": "r²SCAN+rVV10, with Löwdin's projections of the states", "program": "our DFT code", "known_error": "In our tests on 61 crystals, our DFT code and VASP agreed within 0.05 eV on a centre and 1 point on a share nine times in ten, but another choice of orbitals often changes a share by 10 to 60% of itself, and typically moves a centre by 0.1 eV, or by 0.3 for an early metal's d and 0.7 for a metal's p."}, "notes": ["Our DFT code projects the states on free atoms' orbitals, made orthogonal by Löwdin's method, and our own script averages over energy, so counts and shares are approximate.", "A shell's centre is the mean energy of the middle 80% of its filled states, over all its element's atoms, and its marks are the means around their 10% and 90% points. Its count includes its share of the bonds, so a formally empty shell has one too.", "Energies are from the valence-band top, and states are counted down to −12 eV, or −17 for Sc 3d, In 5s, In 5p, Te 5s and Te 5p. A shell may have gaps between its marks, so its centre is a mean and needn't be a level. Weight in a distant band can pull a mark far out, and the centre too.", "The shares of the highest filled and the lowest empty state are means over any states that are degenerate with them. Those within 0.3 eV can differ, since a flatter band nearby can outweigh that state.", "The rest of the states lies in shells that aren't named, such as most elements' outer s, or in no orbital, as between the atoms. Most metals' empty p shells aren't projected on, so their neighbours' counts and shares take in part of that weight.", "The d shell of Sc is wide enough to take in part of the neighbours' states, so its weight in the filled states can be too high.", "These states are calculated without spin–orbit coupling, which would split In 5p and Te 5p.", "The remaining notes are on the crystal's structure and ground state.", "Without a U, the gap in r²SCAN+rVV10 of a compound with moments on an open d shell can be several times too narrow.", "r²SCAN+rVV10 can choose the wrong magnetic order, or give one to a crystal that really has none."], "caution": "The crystal's structure or ground state is in some doubt; see the notes after the results.", "structure": {"cell": {"a": 9.071, "b": 4.251, "c": 9.966, "beta": 106.87}, "sites": [["Mn", "2e", 0.0757, 0.25, 0.1008], ["Sc", "2e", 0.6683, 0.25, 0.639], ["In", "2e", 0.2028, 0.25, 0.7211], ["Te", "2e", 0.111, 0.25, 0.3772], ["Te", "2e", 0.5462, 0.25, 0.3377], ["Te", "2e", 0.77, 0.25, 0.9623]], "relaxed_in": "r²SCAN+rVV10", "starting_structure": "a calculated one from the Open Quantum Materials Database"}, "values": {"filled_shells": {"Mn 3d": {"electrons_per_atom": 5.5, "centre_eV": -3.82, "lower_mark_eV": -4.8, "upper_mark_eV": -1.9}, "Sc 3d": {"electrons_per_atom": 1.7, "centre_eV": -2.62, "lower_mark_eV": null, "upper_mark_eV": -1.2}, "In 5s": {"electrons_per_atom": 1.9, "centre_eV": -3.8, "lower_mark_eV": -6.0, "upper_mark_eV": -1.0}, "In 5p": {"electrons_per_atom": 1.1, "centre_eV": null, "lower_mark_eV": null, "upper_mark_eV": -1.9}, "Te 5s": {"electrons_per_atom": 1.8, "centre_eV": -11.45, "lower_mark_eV": -12.0, "upper_mark_eV": -9.2}, "Te 5p": {"electrons_per_atom": 4.6, "centre_eV": -2.96, "lower_mark_eV": -5.0, "upper_mark_eV": -1.4}}, "shares_within_0.3_eV_of_the_valence_band_top_percent": {"Te 5p": 59, "In 5s": 26, "Sc 3d": 6, "Mn 3d": 3, "In 5p": 3, "Te 5s": 1, "the rest": 2}, "shares_within_0.3_eV_of_the_conduction_band_bottom_percent": {"Sc 3d": 52, "Mn 3d": 28, "Te 5p": 6, "In 5p": 5, "the rest": 8}, "shares_of_the_highest_filled_state_percent": {"Te 5p": 62, "In 5s": 29, "In 5p": 2, "Mn 3d": 1, "Sc 3d": 1, "Te 5s": 1, "the rest": 3}, "shares_of_the_lowest_empty_state_percent": {"Sc 3d": 55, "Mn 3d": 25, "In 5p": 7, "Te 5p": 4, "the rest": 9}}, "ground_state": {"method": "r²SCAN+rVV10", "program": "our DFT code", "energy_above_hull_meV_per_atom": 38, "magnetic_order": "antiferromagnetic"}, "notes_on_the_results": {"notes": ["Part of In 5p lies far down, among the s bands, which pull its lower mark down to −11.6 eV, and can pull its centre too, which comes out at −4.81 eV, so neither is given as a value.", "Part of Sc 3d lies far down, among the s bands, which pull its lower mark down to −7.3 eV, so that isn't given as a value.", "The remaining notes are on the crystal's structure and ground state.", "The crystal's relaxation moved far from the starting structure."]}, "run_times": {"this_property": ["Our DFT code, r²SCAN+rVV10 single point with density of states (12 atoms, 84 k-points, 546-point k-mesh for the density of states, spin-polarised): 2.2 min on 16 vCPUs (AMD EPYC)."]}}